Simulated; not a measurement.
{"formula": "MgRh3Si7", "space_group": "R-3c", "property": "plasma frequency and Fermi velocity", "method": {"name": "r²SCAN", "program": "The DFT code and BoltzTraP2 26.3.1", "known_error": "In our tests on 28 metals, its plasma frequencies missed the measured ones by 13% in the median and were mostly too high, most of all in the magnets Fe and FeSn, at 1.7 and 2.6 times the measured."}, "notes": ["BoltzTraP2 interpolated the bands from 85 irreducible k-points. The sums over the Fermi surface are at 300 K, without spin–orbit coupling. The plasma frequency is Drude's, unscreened. All electrons are taken to have one mean free path λ, which isn't calculated. Correlations that make electrons heavier are left out."], "values": {"plasma_frequency_eV": 2.93, "rms_fermi_velocity_1e5_m_per_s": 4.46, "resistivity_times_mean_free_path_1e-16_ohm_m2": 27.5, "lowest_plasma_frequency_eV": 2.87, "highest_plasma_frequency_eV": 3.04, "resistivity_times_mean_free_path_along_best_axis_1e-16_ohm_m2": 26.4, "resistivity_times_mean_free_path_along_worst_axis_1e-16_ohm_m2": 28.0}, "structure": {"cell": {"a": 7.518, "c": 19.754}, "sites": [["Mg", "6b", 0, 0, 0], ["Rh", "18e", 0.3243, 0, 0.25], ["Si", "6a", 0, 0, 0.25], ["Si", "36f", 0.0114, 0.2007, 0.1371]], "relaxed_in": "r²SCAN", "starting_structure": "a calculated one from the Alexandria database"}, "ground_state": {"method": "r²SCAN", "program": "dft", "energy_above_hull_meV_per_atom": 41, "magnetic_order": "none"}, "notes_on_the_results": {"notes": ["The plasma frequency is 2.87 eV in the ab plane and 3.04 along c, with a root mean square of 2.93. On their own k-mesh, these sums have 0.24 states per eV and atom at the Fermi level.", "The resistivity times λ is 28.0 × 10⁻¹⁶ Ω m² in the ab plane and 26.4 along c, with a harmonic mean of 27.5."]}, "run_times": {"this_property": ["r²SCAN single point with band energies, 3 runs (22 atoms, 162 k-points): from 12 s (bands at 32 k-points) to 26 s (bands at 320 k-points) on 16 vCPUs (AMD EPYC), summing to 54 s.", "BoltzTraP2, band interpolation and Boltzmann transport, 2 runs (22 atoms, 6 bands): 3 s (32 irreducible k-points) and 3 s (85 irreducible k-points) on 4 vCPUs (AMD EPYC).", "Together these used 15 vCPU-minutes."]}}